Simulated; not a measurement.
{"material": "amorphous Sb₁₇Te₄₇Se₃₆", "nominal_atomic_percent": {"Sb": 17.0, "Se": 36.0, "Te": 47.0}, "how_its_cells_were_made": "A learned potential (a NEP) cooled 6 melts of about 100 atoms (starting temperature 1200 K) at 0.7 K/ps, under 0.3 GPa, and another, PET-MAD, annealed them. VASP, in r²SCAN+rVV10 without spin, then relaxed each glass's atoms and volume at 0 K. The melts were cooled under a load, which was chosen to bring six trial glasses near their measured densities. So fast a quench leaves more disorder than a real glass has, and the composition may really crystallise or unmix.", "cell": "Number 4 of 6. One cell's values scatter about the glass's.", "atoms_in_the_cell": {"Sb": 18, "Se": 37, "Te": 48}, "structure": {"method": "A learned potential's quench, last relaxed in r²SCAN+rVV10 by our DFT code.", "cubic_cell_side_angstrom": 15.054, "positions_angstrom": {"Sb": [[2.09, 8.82, 10.65], [0.7, 3.95, 14.98], [7.83, 4.55, 12.77], [11.71, 8.5, 2.07], [1.98, 14.86, 13.78], [13.71, 5.7, 12.27], [1.85, 13.88, 2.63], [10.69, 3.28, 1.49], [0.19, 12.24, 11.18], [2.29, 7.91, 1.13], [6.7, 2.41, 0.92], [3.07, 11.9, 8.63], [14.1, 1.89, 11.86], [8.06, 0.14, 8.83], [5.32, 14.36, 6.05], [13.49, 11.97, 2.01], [12.57, 7.25, 8.93], [4.69, 5.16, 14.5]], "Se": [[14.38, 9.87, 3.44], [12.25, 1.36, 2.37], [11.1, 1.67, 9.03], [1.01, 5.97, 13.34], [1.02, 10.28, 8.73], [11.54, 5.09, 3.25], [14.27, 4.05, 10.34], [8.99, 12.22, 7.55], [11.05, 11.05, 2.29], [2.73, 14.92, 6.25], [14.3, 5.21, 1.84], [2.1, 7.92, 3.76], [9.41, 7.87, 0.85], [8.44, 0.65, 6.3], [4.47, 9.99, 9.77], [6.72, 5.01, 1.06], [14.29, 14.52, 9.32], [13.34, 3.27, 14.02], [12.18, 11.17, 9.66], [3.03, 5.35, 1.43], [5.62, 14.15, 8.67], [2.35, 13.55, 10.53], [10.16, 10.12, 13.04], [14.7, 13.86, 13.2], [14.24, 7.94, 10.75], [1.13, 0.77, 1.02], [8.7, 2.72, 3.03], [0.35, 2.23, 4.26], [14.16, 5.83, 7.27], [11.83, 2.28, 5.57], [4.6, 2.61, 14.16], [7.16, 2.57, 8.96], [1.53, 10.33, 12.62], [1.6, 2.05, 12.42], [8.62, 2.36, 13.9], [4.69, 8.7, 0.95], [5.0, 11.59, 2.85]], "Te": [[4.24, 2.26, 2.79], [9.66, 10.97, 9.7], [0.69, 4.75, 3.91], [10.26, 7.85, 11.84], [9.81, 4.72, 10.76], [9.22, 5.41, 4.33], [11.05, 14.09, 11.98], [12.01, 14.68, 0.5], [12.81, 9.55, 7.29], [6.34, 12.02, 10.96], [1.33, 10.94, 4.79], [10.31, 11.54, 5.32], [13.64, 13.95, 4.13], [4.38, 11.66, 5.51], [11.85, 14.13, 9.2], [4.69, 11.46, 15.02], [10.2, 6.21, 14.19], [5.92, 14.16, 14.67], [4.22, 6.71, 4.6], [9.45, 4.32, 6.9], [10.89, 14.92, 5.84], [14.25, 1.99, 6.49], [4.69, 14.36, 2.71], [9.19, 14.18, 0.44], [7.09, 5.72, 7.26], [9.88, 8.27, 4.98], [8.28, 8.01, 8.4], [2.48, 1.72, 7.94], [7.0, 10.12, 12.99], [7.56, 14.1, 12.31], [13.48, 8.71, 14.83], [3.36, 3.95, 6.41], [1.93, 11.93, 0.59], [5.6, 2.67, 5.14], [6.43, 9.61, 7.01], [8.45, 14.62, 3.02], [3.89, 7.84, 7.09], [14.72, 12.57, 6.27], [13.8, 7.62, 5.37], [5.96, 2.56, 11.29], [12.56, 10.94, 13.54], [5.77, 6.65, 10.42], [7.93, 11.96, 3.81], [5.28, 7.97, 12.99], [7.31, 8.82, 4.36], [1.67, 5.97, 8.07], [4.05, 4.53, 10.71], [10.64, 1.95, 11.56]]}}, "density": {"method": "The volume that VASP's r²SCAN+rVV10 gave after the learned potential's quench.", "known_error": "It was about 4% under the measured density in 32 chalcogenide glasses and films.", "g_per_cm3": 5.47}, "thermal_conductivity": {"method": "Calculated by the harmonic theory of Allen and Feldman, in r²SCAN+rVV10 without spin, by our plane-wave PAW DFT code. That relaxed the cell's atoms again at its volume, to 0.003 eV/Å, and found its force constants by perturbation theory, at 300 eV and Γ. They were interpolated to 4×4×4 wavevectors. The long-ranged forces of the Born charges are left out in this cell, where the filled and empty levels at that k-point, which may be a defect's, lie within 0.5 eV, and the levels there are smeared by 0.05 eV. A mode's diffusivity sums its couplings to the others by the heat flux, and we gave that sum's delta function a Gaussian's standard deviation of 0.27 meV, which is four spacings of the lower half of the modes. The modes have Bose–Einstein statistics, and the structure is frozen at every temperature. Anharmonicity, the long free paths of sound waves, any electrons' heat and a film's interfaces are left out.", "known_error": "It usually reads low, and it failed its check on changes. For about 35 chalcogenide glasses and films at room temperature, it gave a median of about 0.75 of the measured value, and 0.6 to 1.15 for eight in ten. Most bulk selenides read about 0.7, as did Ge₂Sb₂Te₅, the best-measured film, while one laboratory's films and two Te-rich glasses mostly read high. It followed the changes among bulk Ge–Ga–Se glasses, but among like tellurides it did worse than assuming none. Other temperatures are unchecked, and many such glasses soften or crystallise below 600 K.", "cautions": ["Some of these results are doubtful; see the notes after them."], "at_300_k_w_per_m_k": 0.149, "along_x_y_and_z_at_300_k_w_per_m_k": [0.13, 0.178, 0.141], "by_temperature_w_per_m_k": {"100 K": 0.141, "150 K": 0.146, "200 K": 0.148, "250 K": 0.149, "300 K": 0.149, "400 K": 0.15, "500 K": 0.15, "600 K": 0.15}, "notes_on_the_results": {"cautions": ["In this cell, some interpolated modes away from Γ are imaginary, and are left out."]}}, "run_times": ["r²SCAN+rVV10 relaxation, perturbation theory and Allen–Feldman sums in our DFT code (103 atoms): 3,477 s on 16 vCPUs (AMD EPYC)."]}